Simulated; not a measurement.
{"formula": "ScNiRuZn", "space_group": "F-43m", "property": "Bader charges", "method": {"name": "r²SCAN, with Bader's analysis of the density", "program": "our DFT code", "known_error": "In our tests on over 100 crystals, our DFT code's and VASP's mean charges of an element differed by 0.01 e in the median, and by about 0.3 e at most, in perchlorates, where our DFT code's match a calculation with all the electrons."}, "notes": ["A Bader charge is not an oxidation state: in a salt it's usually smaller, and in an alloy it also counts how the atoms share the space.", "Our own script averages the atoms' charges, and gives any maximum of the density on a bond between two like atoms of a non-metal or metalloid to those atoms.", "Electrons between the atoms, as in an electride, count as an atom's unless the density has a maximum there."], "values": {"mean_charges_e": {"Sc": 1.5, "Ni": -0.56, "Ru": -1.01, "Zn": 0.08}, "mean_basin_volumes_Å3": {"Sc": 9.6, "Ni": 14.7, "Ru": 19.5, "Zn": 12.7}}, "structure": {"cell": {"a": 6.089}, "sites": [["Sc", "4a", 0, 0, 0], ["Ni", "4c", 0.25, 0.25, 0.25], ["Ru", "4d", 0.75, 0.75, 0.75], ["Zn", "4b", 0.5, 0.5, 0.5]], "relaxed_in": "r²SCAN", "starting_structure": "a calculated one from the Open Quantum Materials Database"}, "ground_state": {"method": "r²SCAN", "program": "our DFT code", "energy_above_hull_meV_per_atom": 98, "magnetic_order": "none"}, "run_times": {"this_property": ["Our DFT code, r²SCAN single point with Bader charges (4 atoms, 16×16×16 k-mesh): 21 s on 4 vCPUs (Intel Xeon)."]}}